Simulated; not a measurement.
{"formula": "Tl2Ni3PtSe6", "space_group": "P-3m1", "property": "Bader charges", "method": {"name": "r²SCAN, with Bader's analysis of the density", "program": "our DFT code", "known_error": "In our tests on over 100 crystals, our DFT code's and VASP's mean charges of an element differed by 0.01 e in the median, and by about 0.3 e at most, in perchlorates, where our DFT code's match a calculation with all the electrons."}, "notes": ["A Bader charge is not an oxidation state: in a salt it's usually smaller, and in an alloy it also counts how the atoms share the space.", "Our own script averages the atoms' charges, and gives any maximum of the density on a bond between two like atoms of a non-metal or metalloid to those atoms.", "The values leave out spin–orbit coupling."], "caution": "The crystal's structure or ground state is in some doubt; see the notes after the results.", "structure": {"cell": {"a": 7.205, "c": 5.998}, "sites": [["Tl", "2d", "1/3", "2/3", 0.3372], ["Ni", "3e", 0.5, 0, 0], ["Pt", "1a", 0, 0, 0], ["Se", "6i", 0.1767, 0.8233, 0.8019]], "relaxed_in": "r²SCAN", "starting_structure": "a calculated one from the Open Quantum Materials Database"}, "values": {"mean_charges_e": {"Tl": 0.5, "Ni": 0.35, "Pt": 0.17, "Se": -0.37}, "mean_basin_volumes_Å3": {"Tl": 28.6, "Ni": 12.2, "Pt": 18.4, "Se": 26.2}}, "ground_state": {"method": "r²SCAN", "program": "our DFT code", "energy_above_hull_meV_per_atom": 11, "magnetic_order": "none"}, "notes_on_the_results": {"notes": ["The remaining notes are on the crystal's structure and ground state.", "Without spin–orbit coupling, a narrow gap in r²SCAN of a compound of Sb, Te, Hg or Tl can be too wide as well as too narrow."]}, "run_times": {"this_property": ["Our DFT code, r²SCAN single point with Bader charges (12 atoms, 175 k-points): 58 s on 4 vCPUs (Intel Xeon)."]}}